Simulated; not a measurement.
{"formula": "W2NiB2", "space_group": "P4/mbm", "property": "relaxed structure and formation energy", "method": {"name": "r²SCAN", "program": "our DFT code", "known_error": "On alloys and other crystals with few anions or none in our tests, it missed measured formation enthalpies by 0.05 eV per atom and volumes by 1.5% on average. Its competing phases and elements may have used any of our builds. Put on one zero, their energies agreed within 0.13 meV per atom in nine of ten, but about one magnetic run in fifty ended in another state."}, "notes": ["A learned potential took the relaxation's first steps, and DFT finished it. No distortion of lower symmetry was looked for, except any that an order of spins or orbitals brings, so the crystal may be unstable against one.", "The values with spin–orbit coupling rest on a further run, with no atom moved. All the others leave it out. In our tests on six compounds, our DFT code and VASP differed by 0.01 eV per atom on average in the coupling's effect on the formation energy.", "The hull is built from a list of measured and predicted phases of these elements, in the same method. Most of those were relaxed by a learned potential and then loosely by DFT, which in a few left the potential's cell as it was.", "In our tests the cohesive energies of 22 transition metals missed by 0.4 eV per atom on average, and a compound carries its elements' errors in proportion.", "The states at the Fermi level are averaged over about 0.1 eV.", "The formation energy is relative to bcc W, ferromagnetic fcc Ni and α-rhombohedral B."], "structure": {"cell": {"a": 5.676, "c": 3.202}, "sites": [["W", "4g", 0.1789, 0.6789, 0], ["Ni", "2b", 0, 0, 0.5], ["B", "4h", 0.3877, 0.8877, 0.5]], "relaxed_in": "r²SCAN", "before_relaxation": {"source": "a calculated one from the Open Quantum Materials Database", "space_group": "P4/mbm", "cell": {"a": 5.716, "c": 3.218}, "sites": [["W", "4g", 0.1785, 0.6785, 0], ["Ni", "2b", 0, 0, 0.5], ["B", "4h", 0.3884, 0.8884, 0.5]]}}, "values": {"formation_energy_eV_per_atom": -0.363, "energy_above_hull_meV_per_atom": 91, "cohesive_energy_eV_per_atom": 6.96, "band_gap_eV": 0.0, "states_at_fermi_level_per_eV_per_atom": 0.35, "unenhanced_sommerfeld_coefficient_mJ_per_K2_per_mol_of_atoms": 0.81, "density_g_per_cm3": 14.43, "volume_Å3_per_atom": 10.31, "magnetic_order": "none", "formation_energy_with_spin_orbit_eV_per_atom": -0.348, "band_gap_with_spin_orbit_eV": 0.0, "states_at_fermi_level_with_spin_orbit_per_eV_per_atom": 0.35, "dimensions_of_bonding": 3, "is_polar": false, "nearest_neighbours_Å": {"B–B": 1.8, "Ni–B": 2.29, "W–B": 2.32}, "neighbours": {"W": "6 B (2 at 2.32 and 4 at 2.33 Å), 4 Ni at 2.63 Å and 7 W (1 at 2.87, 4 at 2.95 and 2 at 3.20 Å)", "Ni": "4 B at 2.29 Å and 8 W at 2.63 Å", "B": "1 B at 1.80 Å, 2 Ni at 2.29 Å and 6 W (2 at 2.32 and 4 at 2.33 Å)"}, "shortest_distances_of_other_pairs_Å": {"Ni–Ni": 3.2}, "lowest_mixture_of_other_formulas": [{"formula": "W3NiB3", "space_group": "Cmcm", "share_of_atoms": 0.7, "formation_energy_eV_per_atom": -0.441, "structure_is_from": "the Materials Project"}, {"formula": "WNiB", "space_group": "Pnma", "share_of_atoms": 0.3, "formation_energy_eV_per_atom": -0.368, "structure_is_by_analogy": true}], "energy_above_that_mixture_meV_per_atom": 56}, "notes_on_the_results": {"notes": ["The crystal lies 91 meV per atom above another structure of this formula, one from the Materials Project in space group Immm. That structure has a formation energy of −0.455 eV per atom and 10.2 Å³ per atom, and is listed with 5 atoms in its primitive cell. On its own mesh of k-points, that structure's gap is zero in r²SCAN. The Materials Project or the COD lists a sample in that space group.", "The relaxed crystal is itself among the listed phases, one built by analogy with a form of W₂MnB₂.", "No lower state came from starting with parallel or opposed spins."]}, "run_times": {"relaxation_and_ground_state": ["The learned potential PET-OMat, first guess at the structure, which DFT may not use (10 atoms): 7 s on 4 vCPUs (AMD EPYC).", "Our DFT code, r²SCAN single point, 11 runs: from 8 s (10 atoms, 300 k-points, light settings) to 38 s (20 atoms, 150 k-points, spin-polarised, light settings) on 4 vCPUs (Intel Xeon), summing to 3.0 min.", "Our DFT code, r²SCAN single point, 2 runs (20 atoms, spin-polarised, light settings): 20 s (144 k-points) and 23 s (192 k-points) on 16 vCPUs (Intel Xeon).", "Our DFT code, r²SCAN relaxation (10 atoms, 350 k-points, 5 steps): 14 s on 4 vCPUs (Intel Xeon).", "Our DFT code, r²SCAN single point with band energies (10 atoms, 400 k-points, bands at 213 k-points): 10 s on 16 vCPUs (Intel Xeon).", "Our DFT code, r²SCAN single point with density of states (10 atoms, 225 k-points, 1,800-point k-mesh for the density of states): 15 s on 4 vCPUs (Intel Xeon).", "Our DFT code, r²SCAN+SOC single point with density of states (10 atoms, 225 k-points, 1,800-point k-mesh for the density of states): 22 s on 16 vCPUs (Intel Xeon).", "Together these used 34 vCPU-minutes."]}}